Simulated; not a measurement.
{"material": "amorphous SiO₂/largely crystalline HfO₂ with an oxide layer of 75% Dy and 25% Nb", "family": "dipole layers between amorphous silica and largely crystalline hafnia", "design": {"dopant": "Dy", "codopant": "Nb", "share": 25}, "added_cations_1e14_per_cm2": {"Dy": 5.44, "Nb": 1.81}, "method": "Learned potentials made this structure. NEP89 quenched the two films, and PET-MAD relaxed them, and then, with every mass set to 25 u, melted the middle of the stack at 5000 K, held it at 3200 K for 4.5 ps, cooled it to 1400 K in 9 ps and then to 100 K, and relaxed it. r²SCAN in our DFT code at 500 eV (PAW, Γ point, dipole correction) then relaxed it for up to 12 steps, towards 0.12 eV/Å. Atoms tagged 0 stayed where the potentials put them, and those tagged 2 moved as one body. The undoped stacks' and crystalline oxides' values were calculated beforehand in our DFT code, with the same PAW files. A threshold shift is the vacuum step of a blank, which is the same stack with a layer of HfO₂, less this stack's. The learned potential is poor for open 4f shells, so it melted Y in place of Dy, and only the DFT relaxation tells the two apart. There Dy is trivalent, with its 4f electrons held in the core, so their levels are left out of the gap.", "check_against_measurements": "This method missed its check: for six elements, differences between mean shifts were 0.32 V off, where 0.25 was allowed and predicting no change gives 0.44. That supports a large change's direction, and not its size. The other quantities are unchecked. Measured with Dy alone, in other stacks: about −0.25 V from a 1 nm cap, of which an unknown share reached the interface (Van Elshocht et al., Journal of Vacuum Science and Technology B 27, 209, 2009). No measured shift was compared for Nb.", "limits": "There is no silicon channel, gate metal or fixed charge, and the layer was put at the interface by hand. The potentials have no explicit long-range electrostatics. PET-MAD's energies favour large dipoles more than r²SCAN's do, so it probably exaggerates differences between layers. The slab's free faces can set its gap. The melt's height is fixed by an assumed volume for each oxide, which the added thickness mostly repeats.", "note": "This is one small glass. Its step scatters from glass to glass by 0.6 to 1.2 V, depending on the layer, so only the mean of many is a prediction. A state's shares are as our DFT code divides it among the atoms, and another division would give other shares.", "caution": "Some of these results are doubtful; see the notes after them.", "zero_of_the_shifts": "The blank only adds HfO₂ to HfO₂, which should shift nothing, yet its vacuum step lies 0.26 ± 0.05 V from that of the stack with no layer, for an unknown cause. So the zero of these shifts is unsure by about that much, and those from the blank were mostly more negative than the measured ones.", "threshold_shift_of_all_cells_V": {"mean": -0.32, "standard_error": 0.066, "cells": 128, "mean_from_the_stack_with_no_layer": -0.056}, "r2SCAN": {"vacuum_step_hafnia_less_silica_eV": -0.646, "slab_gap_eV": 3.31, "highest_filled_state_shares": {"Si": 0.0, "O": 0.96, "Hf": 0.04, "Nb": 0.0, "Dy": 0.0}, "lowest_empty_state_shares": {"Si": 0.02, "O": 0.34, "Hf": 0.04, "Nb": 0.58, "Dy": 0.02}, "threshold_shift_V": -0.828, "largest_force_left_eV_per_angstrom": 3.953, "dopants": {"Dy": {"effective_coordination_number": 5.65, "oxygen_bond_angstrom": 2.287, "share_of_its_oxygens_on_Si": 0.37, "share_of_its_oxygens_on_Hf": 0.63}, "Nb": {"effective_coordination_number": 4.5, "oxygen_bond_angstrom": 1.907, "share_of_its_oxygens_on_Si": 0.44, "share_of_its_oxygens_on_Hf": 0.22}}, "Si_O_Si_bridges": 42, "oxygens_on_one_Si": 13, "O_O_bonds": 0}, "structure_from_the_learned_potentials": {"cell_angstrom": [10.5, 10.5, 29.0], "elements": "Si Si O O O O O Si O O Si O O O Si O O O Si O O Si Si O O O O Si O O O O Si O Si O Si O Si O O O O O Si O Si Si Si O O Si Si O O O O O O Si O O O O O Si O Si Si O Si O O O O Hf O Hf Hf Hf O O O O O O Hf Hf Hf O O O Hf Hf Hf O O O O O Hf O O O O Hf Hf O O Hf O Hf O O O Hf Hf O O O Hf Hf O O Hf O Hf Hf O Hf O Hf O O O O O O O O O O O O Nb O Dy Dy O O O O O Dy O Nb O O O O Dy O O Dy O Dy", "tags": "0001110101000000110010010001101100011110110111111000000001011011000101102221221221121121121221121121222211112222121212121211112221221111111122221111111111111111111111", "positions_angstrom": [[7.484, 8.54, 6.117], [7.099, 0.85, 6.106], [1.597, 6.34, 5.774], [3.867, 8.03, 12.564], [9.685, 8.216, 13.244], [4.908, 2.334, 10.474], [4.735, 9.194, 8.783], [3.327, 9.2, 11.63], [6.748, 2.186, 5.239], [10.367, 0.897, 11.17], [2.865, 2.581, 6.242], [6.34, 3.605, 7.35], [8.898, 7.745, 6.164], [1.711, 3.65, 5.805], [1.023, 4.974, 6.416], [5.766, 0.5, 7.005], [3.233, 3.149, 12.288], [8.496, 7.666, 9.989], [5.43, 6.338, 5.88], [4.28, 2.982, 5.602], [6.423, 0.317, 9.627], [6.027, 9.98, 8.256], [9.657, 0.68, 7.936], [9.614, 3.206, 11.264], [5.428, 6.012, 7.496], [2.886, 7.628, 7.731], [1.308, 4.886, 8.018], [4.182, 3.661, 11.052], [0.167, 8.404, 10.46], [9.919, 5.189, 6.224], [6.574, 1.317, 12.162], [10.089, 5.032, 13.196], [6.574, 5.019, 8.132], [10.076, 2.051, 8.73], [5.82, 3.424, 5.809], [1.458, 2.959, 10.008], [5.592, 0.915, 10.908], [4.652, 0.687, 15.745], [2.775, 3.633, 13.774], [6.456, 7.503, 5.451], [5.207, 4.692, 11.832], [10.254, 5.677, 10.585], [7.07, 8.876, 7.665], [2.334, 5.168, 13.826], [6.494, 5.528, 11.249], [6.429, 5.044, 9.707], [9.514, 4.78, 11.726], [3.395, 10.135, 16.066], [9.19, 9.166, 10.329], [3.097, 2.569, 7.841], [2.08, 8.963, 5.645], [1.762, 10.338, 6.476], [2.645, 7.499, 6.127], [8.332, 1.097, 7.125], [2.472, 10.2, 7.92], [7.482, 9.965, 5.305], [10.321, 6.966, 8.175], [2.77, 8.708, 10.191], [4.007, 6.961, 5.437], [10.02, 7.05, 9.771], [4.417, 10.417, 11.453], [2.395, 1.121, 5.721], [9.24, 10.067, 9.008], [3.448, 4.392, 9.788], [0.201, 0.15, 6.805], [9.241, 6.435, 7.054], [7.943, 5.784, 7.745], [0.05, 2.216, 10.287], [3.154, 8.936, 8.653], [8.354, 9.668, 11.62], [2.29, 3.725, 8.83], [5.884, 4.93, 5.153], [5.717, 4.15, 21.831], [5.72, 7.651, 21.824], [8.245, 0.657, 22.025], [3.515, 7.795, 19.956], [8.242, 7.655, 22.022], [4.461, 0.65, 23.408], [2.959, 0.475, 19.502], [9.71, 4.153, 23.42], [2.991, 7.647, 22.015], [1.686, 2.735, 17.148], [8.909, 7.28, 18.55], [0.47, 0.663, 21.827], [8.757, 3.215, 18.352], [9.68, 2.856, 15.491], [4.462, 4.148, 23.414], [6.169, 0.642, 19.631], [7.049, 5.106, 15.457], [5.751, 2.402, 23.788], [10.079, 1.144, 17.384], [0.466, 4.151, 21.837], [9.711, 7.654, 23.409], [7.196, 7.651, 19.404], [0.291, 2.647, 18.63], [3.311, 2.396, 23.843], [3.981, 4.683, 17.969], [6.321, 3.106, 16.513], [0.502, 9.405, 23.771], [4.515, 1.847, 19.036], [1.879, 9.401, 22.304], [0.469, 7.649, 21.826], [2.995, 0.654, 22.018], [3.312, 9.398, 23.829], [2.339, 6.128, 20.121], [0.198, 4.635, 15.028], [2.127, 5.503, 18.17], [5.22, 6.739, 19.407], [8.561, 5.908, 23.842], [9.714, 0.654, 23.412], [5.722, 0.661, 21.829], [1.875, 2.401, 22.317], [1.385, 5.564, 16.332], [5.75, 9.402, 23.776], [7.521, 1.011, 15.054], [7.127, 5.903, 22.313], [0.68, 1.476, 15.702], [8.242, 4.154, 22.034], [0.303, 4.694, 18.723], [3.312, 5.903, 23.839], [8.848, 5.343, 18.273], [7.129, 9.405, 22.312], [7.632, 6.663, 14.274], [6.451, 7.076, 11.743], [5.012, 6.768, 17.325], [6.88, 2.414, 20.182], [4.46, 7.648, 23.403], [1.874, 5.898, 22.316], [8.564, 9.404, 23.84], [8.058, 2.047, 16.766], [0.501, 5.905, 23.788], [7.127, 2.404, 22.319], [2.093, 9.288, 20.151], [7.244, 9.473, 20.183], [5.169, 6.037, 15.462], [4.577, 9.71, 19.662], [7.496, 5.675, 20.088], [6.392, 8.203, 17.555], [1.678, 2.052, 19.934], [7.021, 0.596, 17.753], [8.563, 2.403, 23.847], [5.75, 5.902, 23.78], [0.503, 2.4, 23.79], [2.991, 4.15, 22.031], [7.711, 7.937, 12.964], [6.756, 5.481, 17.607], [5.824, 4.261, 19.567], [4.064, 2.66, 16.983], [2.107, 0.003, 15.135], [3.111, 7.305, 17.96], [9.018, 5.244, 16.215], [1.95, 9.742, 12.388], [1.401, 2.914, 14.34], [6.402, 9.76, 15.99], [7.942, 5.069, 11.766], [0.729, 9.214, 13.692], [4.174, 8.699, 15.891], [6.811, 9.181, 13.884], [3.96, 3.218, 14.8], [2.86, 0.138, 17.531], [5.84, 2.17, 14.141], [1.526, 7.959, 14.688], [7.153, 3.774, 14.075], [3.444, 6.974, 14.3], [10.212, 0.297, 14.268], [8.762, 1.092, 12.665]]}, "structure_after_r2SCAN": {"cell_angstrom": [10.5, 10.5, 29.0], "elements": "Si Si O O O O O Si O O Si O O O Si O O O Si O O Si Si O O O O Si O O O O Si O Si O Si O Si O O O O O Si O Si Si Si O O Si Si O O O O O O Si O O O O O Si O Si Si O Si O O O O Hf O Hf Hf Hf O O O O O O Hf Hf Hf O O O Hf Hf Hf O O O O O Hf O O O O Hf Hf O O Hf O Hf O O O Hf Hf O O O Hf Hf O O Hf O Hf Hf O Hf O Hf O O O O O O O O O O O O Nb O Dy Dy O O O O O Dy O Nb O O O O Dy O O Dy O Dy", "tags": "0001110101000000110010010001101100011110110111111000000001011011000101102221221221121121121221121121222211112222121212121211112221221111111122221111111111111111111111", "positions_angstrom": [[7.484, 8.54, 6.117], [7.099, 0.85, 6.106], [1.597, 6.34, 5.774], [3.914, 7.987, 12.559], [9.988, 8.177, 12.887], [5.007, 2.247, 10.271], [4.735, 9.194, 8.783], [3.467, 9.187, 11.617], [6.748, 2.186, 5.239], [10.394, 0.586, 10.898], [2.865, 2.581, 6.242], [6.34, 3.605, 7.35], [8.898, 7.745, 6.164], [1.711, 3.65, 5.805], [1.023, 4.974, 6.416], [5.766, 0.5, 7.005], [3.438, 2.884, 12.179], [8.728, 7.942, 10.425], [5.43, 6.338, 5.88], [4.28, 2.982, 5.602], [6.536, 0.254, 9.601], [6.027, 9.98, 8.256], [9.657, 0.68, 7.936], [9.866, 3.045, 11.321], [5.428, 6.012, 7.496], [2.886, 7.628, 7.731], [1.308, 4.886, 8.018], [4.305, 3.529, 10.946], [0.461, 8.543, 10.256], [9.919, 5.189, 6.224], [6.698, 1.407, 12.063], [10.235, 4.975, 13.054], [6.574, 5.019, 8.132], [10.076, 2.051, 8.73], [5.82, 3.424, 5.809], [1.558, 2.821, 9.974], [5.723, 0.893, 10.858], [4.896, 0.644, 15.377], [2.963, 3.529, 13.59], [6.456, 7.503, 5.451], [5.34, 4.475, 11.836], [10.296, 5.733, 10.505], [7.07, 8.876, 7.665], [2.478, 5.046, 13.463], [6.584, 5.36, 11.212], [6.374, 4.917, 9.679], [9.656, 4.704, 11.6], [3.644, 10.12, 15.765], [9.698, 9.655, 10.511], [3.097, 2.569, 7.841], [2.08, 8.963, 5.645], [1.762, 10.338, 6.476], [2.645, 7.499, 6.127], [8.332, 1.097, 7.125], [2.472, 10.2, 7.92], [7.482, 9.965, 5.305], [10.321, 6.966, 8.175], [2.903, 8.658, 10.199], [4.007, 6.961, 5.437], [10.084, 7.21, 9.801], [4.59, 10.38, 11.46], [2.395, 1.121, 5.721], [9.262, 10.024, 8.944], [3.484, 4.356, 9.794], [0.201, 0.15, 6.805], [9.241, 6.435, 7.054], [7.943, 5.784, 7.745], [0.158, 2.077, 10.232], [3.154, 8.936, 8.653], [8.598, 9.902, 11.754], [2.319, 3.713, 8.825], [5.884, 4.93, 5.153], [6.16, 3.976, 21.44], [6.162, 7.477, 21.433], [8.688, 0.483, 21.634], [3.862, 7.626, 19.542], [8.685, 7.481, 21.631], [4.904, 0.476, 23.017], [3.34, 0.36, 19.259], [10.153, 3.979, 23.029], [3.434, 7.473, 21.624], [1.872, 2.797, 16.942], [9.185, 7.24, 18.156], [0.913, 0.489, 21.435], [9.008, 3.196, 17.995], [9.868, 2.687, 15.163], [4.905, 3.974, 23.022], [6.543, 0.455, 19.27], [7.506, 5.269, 15.035], [6.193, 2.228, 23.397], [10.366, 1.088, 17.241], [0.909, 3.976, 21.446], [10.154, 7.48, 23.018], [7.482, 7.534, 19.042], [0.539, 2.579, 18.458], [3.754, 2.222, 23.451], [4.355, 4.507, 17.672], [6.462, 2.849, 16.406], [0.945, 9.231, 23.38], [4.896, 1.728, 18.842], [2.322, 9.227, 21.912], [0.911, 7.475, 21.435], [3.438, 0.479, 21.626], [3.755, 9.224, 23.438], [2.716, 5.948, 19.753], [0.514, 4.531, 14.787], [2.477, 5.283, 17.836], [5.571, 6.543, 19.081], [9.004, 5.734, 23.45], [10.157, 0.48, 23.02], [6.164, 0.486, 21.438], [2.318, 2.226, 21.925], [1.828, 5.49, 15.966], [6.193, 9.227, 23.384], [7.687, 0.966, 14.736], [7.57, 5.729, 21.922], [0.898, 1.384, 15.548], [8.685, 3.98, 21.643], [0.6, 4.64, 18.433], [3.755, 5.729, 23.448], [9.2, 5.299, 17.96], [7.572, 9.231, 21.921], [8.076, 6.72, 13.855], [6.521, 6.919, 11.591], [5.375, 6.497, 17.011], [7.345, 2.197, 19.798], [4.902, 7.474, 23.012], [2.317, 5.724, 21.925], [9.006, 9.23, 23.449], [8.239, 1.966, 16.502], [0.944, 5.731, 23.396], [7.569, 2.23, 21.927], [2.476, 9.134, 19.77], [7.649, 9.333, 19.812], [5.53, 6.004, 15.081], [4.944, 9.536, 19.276], [7.879, 5.531, 19.69], [6.645, 8.042, 17.194], [2.087, 1.974, 19.606], [7.346, 0.372, 17.386], [9.006, 2.229, 23.456], [6.193, 5.728, 23.389], [0.945, 2.226, 23.399], [3.434, 3.975, 21.64], [7.934, 8.003, 12.456], [7.134, 5.352, 17.186], [6.277, 4.004, 19.156], [4.273, 2.455, 16.802], [2.31, -0.022, 14.925], [3.462, 7.086, 17.576], [9.42, 5.217, 15.901], [2.094, 9.821, 12.285], [1.612, 2.786, 14.141], [6.586, 9.608, 15.598], [8.056, 4.814, 11.568], [0.894, 9.16, 13.566], [4.377, 8.692, 15.602], [6.924, 9.069, 13.496], [4.116, 3.264, 14.688], [3.212, 0.228, 17.244], [5.942, 2.246, 13.992], [1.65, 7.905, 14.591], [7.504, 3.67, 13.96], [3.523, 6.824, 14.246], [10.35, 0.191, 14.2], [8.842, 1.307, 12.896]]}, "notes_on_the_results": {"known_limit": "Where our DFT code holds a lanthanide's 4f shell in the core, it uses pslibrary's PAW files with an added f projector. That projector was set by agreement with VASP, so a repeat in VASP isn't wholly independent. "}, "run_times": ["melt and quench of 2 cells with the learned potential PET-MAD, 64 runs (166 atoms): 2,020 to 5,031 s each on 4 vCPUs (AMD EPYC, Intel Xeon).", "r²SCAN relaxation in our DFT code, 128 runs (166 atoms): 117 to 952 s each on 16 vCPUs (AMD EPYC, Intel Xeon).", "HSE06 single point in our DFT code, 4 runs (166 atoms): 514 to 1,185 s each on 16 vCPUs (AMD EPYC, Intel Xeon)."]}